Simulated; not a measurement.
{"series": "On fluorides and fluorinated surfaces, Al(CH₃)₃ hands one CH₃ to a metal atom that has 2 already, and leaves with one of the surface's halogen atoms", "what_changes": "the surface", "about": "These values are gathered from the members' own records, and the series may have further members that aren't given here. A pair of members is compared in the methods that have both. The methods disagree on it if two put it in opposite orders, each by more than any stated margin, and it's otherwise too close to tell if one is within that margin. Signs are counted likewise. A percentage is null where the mean size is within the margin. Agreement between methods doesn't show that they're right.", "quantities": [{"quantity": "the barrier from the lowest earlier minimum on the surface to the saddle, in eV", "methods_and_checks": ["A model of a step in thermal atomic layer etching. Materials and reagents are varied systematically, so this pair needn't be a known or workable etch. A star marks what is bound to the surface. Each gas is the one written molecule, though some would condense or form dimers, as those of Al and Ga do strongly. Plane-wave PAW DFT on slabs in the DFT code, with no zero-point terms. A learned potential proposed the structures, r²SCAN+rVV10 converged them, and any other method is a single point on those. This sort missed our check against the temperatures at which chlorosilanes begin to exchange Cl for F on fluoride powders, which tests only an order. Over 14 cases, the path's highest point over the free reagent in r²SCAN+rVV10 put 16 of 22 like pairs (73%) in the measured order, where the mark was 75% and chance gives 50%. No other reagent or sort of surface was tested. Si(CH₃)₄, which doesn't react, lay above SiCl₄ on 5 of the 5 fluorides that have both values, where the mark was 5 of 6. No single step's measured barrier was found. RPBE has no dispersion term, so can put a state that dispersion binds, as it does a large adsorbed molecule, far too high. The methods' agreement is therefore also counted without it. On bare oxides alone, it found a lower one in 4 of 7. "]}, {"quantity": "the largest rise on the whole way from the reactants to the products, any desorption included, in eV", "methods_and_checks": ["A model of a step in thermal atomic layer etching. Materials and reagents are varied systematically, so this pair needn't be a known or workable etch. A star marks what is bound to the surface. Each gas is the one written molecule, though some would condense or form dimers, as those of Al and Ga do strongly. Plane-wave PAW DFT on slabs in the DFT code, with no zero-point terms. A learned potential proposed the structures, r²SCAN+rVV10 converged them, and any other method is a single point on those. This sort missed our check against the temperatures at which chlorosilanes begin to exchange Cl for F on fluoride powders, which tests only an order. Over 14 cases, the path's highest point over the free reagent in r²SCAN+rVV10 put 16 of 22 like pairs (73%) in the measured order, where the mark was 75% and chance gives 50%. No other reagent or sort of surface was tested. Si(CH₃)₄, which doesn't react, lay above SiCl₄ on 5 of the 5 fluorides that have both values, where the mark was 5 of 6. No single step's measured barrier was found. RPBE has no dispersion term, so can put a state that dispersion binds, as it does a large adsorbed molecule, far too high. The methods' agreement is therefore also counted without it. On bare oxides alone, it found a lower one in 4 of 7. "]}, {"quantity": "the saddle's energy from the gas, in eV", "methods_and_checks": ["A model of a step in thermal atomic layer etching. Materials and reagents are varied systematically, so this pair needn't be a known or workable etch. A star marks what is bound to the surface. Each gas is the one written molecule, though some would condense or form dimers, as those of Al and Ga do strongly. Plane-wave PAW DFT on slabs in the DFT code, with no zero-point terms. A learned potential proposed the structures, r²SCAN+rVV10 converged them, and any other method is a single point on those. This sort missed our check against the temperatures at which chlorosilanes begin to exchange Cl for F on fluoride powders, which tests only an order. Over 14 cases, the path's highest point over the free reagent in r²SCAN+rVV10 put 16 of 22 like pairs (73%) in the measured order, where the mark was 75% and chance gives 50%. No other reagent or sort of surface was tested. Si(CH₃)₄, which doesn't react, lay above SiCl₄ on 5 of the 5 fluorides that have both values, where the mark was 5 of 6. No single step's measured barrier was found. RPBE has no dispersion term, so can put a state that dispersion binds, as it does a large adsorbed molecule, far too high. The methods' agreement is therefore also counted without it. On bare oxides alone, it found a lower one in 4 of 7. "]}, {"quantity": "the adsorption energy, in eV", "methods_and_checks": ["A model of a step in thermal atomic layer etching. Materials and reagents are varied systematically, so this pair needn't be a known or workable etch. A star marks what is bound to the surface. Each gas is the one written molecule, though some would condense or form dimers, as those of Al and Ga do strongly. Plane-wave PAW DFT on slabs in the DFT code, with no zero-point terms. A learned potential proposed the structures, r²SCAN+rVV10 converged them, and any other method is a single point on those. This sort missed our check against the temperatures at which chlorosilanes begin to exchange Cl for F on fluoride powders, which tests only an order. Over 14 cases, the path's highest point over the free reagent in r²SCAN+rVV10 put 16 of 22 like pairs (73%) in the measured order, where the mark was 75% and chance gives 50%. No other reagent or sort of surface was tested. Si(CH₃)₄, which doesn't react, lay above SiCl₄ on 5 of the 5 fluorides that have both values, where the mark was 5 of 6. No single step's measured barrier was found. RPBE has no dispersion term, so can put a state that dispersion binds, as it does a large adsorbed molecule, far too high. The methods' agreement is therefore also counted without it. On bare oxides alone, it found a lower one in 4 of 7. "], "members": [{"member": "GaF₃(01-12) at its fivefold site", "note": "F* + Al(CH₃)₃ → CH₃* + AlF(CH₃)₂. The gas is bound as an adduct, by its Al to the surface's F. A ligand has all but passed to the surface. The forms with several ligands are from one search alone. Its starting surface lies 0.3 eV above its lowest form. Its starting surface may be metastable. Its own record lists a doubt.", "r²SCAN+rVV10": -2.57, "HSE06-D3(BJ)": -2.39, "rev-vdW-DF2": -2.25, "RPBE": -1.11, "ωB97M-V": -2.51}, {"member": "HfF₄(100)", "note": "F* + Al(CH₃)₃ → CH₃* + AlF(CH₃)₂. The gas is bound as an adduct, by its Al to the surface's F. Once the gas had left, the ligand moved to another atom. The forms with several ligands are from one search alone. Its own record lists a doubt.", "r²SCAN+rVV10": -1.41, "HSE06-D3(BJ)": -1.3, "rev-vdW-DF2": -1.07, "RPBE": 0.07, "ωB97M-V": -1.38}, {"member": "LaF₃(0001)", "note": "F* + Al(CH₃)₃ → CH₃* + AlF(CH₃)₂. The gas is bound as an adduct, by its Al to the surface's F. Once the gas had left, the ligand moved to another atom. The forms with several ligands are from one search alone. Its own record lists a doubt.", "r²SCAN+rVV10": -1.6, "HSE06-D3(BJ)": -1.64, "rev-vdW-DF2": -1.28, "RPBE": -0.18, "ωB97M-V": -1.58}, {"member": "ScF₃(100) at its fivefold site", "note": "F* + Al(CH₃)₃ → CH₃* + AlF(CH₃)₂. The gas is bound as an adduct, by its Al to the surface's F. The forms with several ligands are from one search alone. Its starting surface lies 0.8 eV above its lowest form. Its own record lists a doubt. ", "r²SCAN+rVV10": -2.04, "HSE06-D3(BJ)": -1.88, "rev-vdW-DF2": -1.57, "RPBE": -0.43, "ωB97M-V": -1.98}, {"member": "fluorinated bixbyite In₂O₃(111), with 3.4 F per nm²", "note": "F* + Al(CH₃)₃ → CH₃* + AlF(CH₃)₂. The gas is bound as an adduct, by its Al to the surface's F. The forms with several ligands are from one search alone. Before this step the metal atom has already moved 2.7 Å from its site. Its starting surface may be metastable. Its own record lists a doubt.", "HSE06-D3(BJ)": -2.01, "rev-vdW-DF2": -1.53, "RPBE": -0.46, "ωB97M-V": -1.92}, {"member": "fluorinated monoclinic HfO₂(-111), with 18.3 F per nm²", "note": "F* + Al(CH₃)₃ → CH₃* + AlF(CH₃)₂. The gas is bound as an adduct, by its Al to the surface's F. The forms with several ligands are from one search alone. Its own record lists a doubt.", "r²SCAN+rVV10": -0.84, "HSE06-D3(BJ)": -0.91, "rev-vdW-DF2": -0.66, "RPBE": 0.08, "ωB97M-V": -0.85}, {"member": "fluorinated α-Al₂O₃(0001), with 10.2 F per nm²", "note": "F* + Al(CH₃)₃ → CH₃* + AlF(CH₃)₂. The gas is bound as an adduct, by its Al to the surface's F. The forms with several ligands are from one search alone. Its starting surface may be metastable. Its own record lists a doubt.", "r²SCAN+rVV10": -1.37, "HSE06-D3(BJ)": -1.36, "rev-vdW-DF2": -1.12, "RPBE": -0.18, "ωB97M-V": -1.33}, {"member": "fluorinated α-Al₂O₃(0001), with 15.3 F per nm²", "note": "F* + Al(CH₃)₃ → CH₃* + AlF(CH₃)₂. The forms with several ligands are from one search alone. Its own record lists a doubt.", "r²SCAN+rVV10": -0.48, "HSE06-D3(BJ)": -0.57, "rev-vdW-DF2": -0.42, "RPBE": 0.27, "ωB97M-V": -0.52}, {"member": "fluorinated β-Ga₂O₃(010), with 11.6 F per nm²", "note": "F* + Al(CH₃)₃ → CH₃* + AlF(CH₃)₂. The gas is bound as an adduct, by its Al to the surface's F. It's on the prepared surface, which can rebuild to a lower form. The forms with several ligands are from one search alone. Its starting surface lies 0.3 eV above its lowest form. Before this step the metal atom has already moved 2.8 Å from its site. Its starting surface may be metastable. Its own record lists a doubt.", "HSE06-D3(BJ)": -1.38, "rev-vdW-DF2": -1.17, "RPBE": -0.08}, {"member": "α-AlF₃(01-12) at its fivefold site", "note": "No reliable value was found."}, {"member": "α-AlF₃(01-12) at its sixfold site", "note": "F* + Al(CH₃)₃ → CH₃* + AlF(CH₃)₂. The gas is bound as an adduct, by its Al to the surface's F. The forms with several ligands are from one search alone. Its own record lists a doubt.", "r²SCAN+rVV10": -1.83, "HSE06-D3(BJ)": -1.72, "rev-vdW-DF2": -1.5, "RPBE": -0.47, "ωB97M-V": -1.75}, {"member": "α-AlF₃(01-12) with one added AlF₃ unit", "note": "F* + Al(CH₃)₃ → CH₃* + AlF(CH₃)₂. The gas is bound as an adduct, by its Al to the surface's F. The forms with several ligands are from one search alone. Its own record lists a doubt.", "r²SCAN+rVV10": -2.0, "HSE06-D3(BJ)": -1.9, "rev-vdW-DF2": -1.69, "RPBE": -0.6, "ωB97M-V": -1.93}, {"member": "β-ZrF₄(100)", "note": "No reliable value was found."}, {"member": "β-ZrF₄(100) with one added ZrF₄ unit", "note": "F* + Al(CH₃)₃ → CH₃* + AlF(CH₃)₂. The gas is bound as an adduct, by its Al to the surface's F. Once the gas had left, the ligand moved to another atom. The forms with several ligands are from one search alone. Its own record lists a doubt.", "r²SCAN+rVV10": -1.3, "HSE06-D3(BJ)": -1.23, "rev-vdW-DF2": -0.95, "RPBE": 0.27, "ωB97M-V": -1.26}]}, {"quantity": "the reaction energy, in eV", "methods_and_checks": ["A model of a step in thermal atomic layer etching. Materials and reagents are varied systematically, so this pair needn't be a known or workable etch. A star marks what is bound to the surface. Each gas is the one written molecule, though some would condense or form dimers, as those of Al and Ga do strongly. Plane-wave PAW DFT on slabs in the DFT code, with no zero-point terms. A learned potential proposed the structures, r²SCAN+rVV10 converged them, and any other method is a single point on those. This sort missed our check against the temperatures at which chlorosilanes begin to exchange Cl for F on fluoride powders, which tests only an order. Over 14 cases, the path's highest point over the free reagent in r²SCAN+rVV10 put 16 of 22 like pairs (73%) in the measured order, where the mark was 75% and chance gives 50%. No other reagent or sort of surface was tested. Si(CH₃)₄, which doesn't react, lay above SiCl₄ on 5 of the 5 fluorides that have both values, where the mark was 5 of 6. No single step's measured barrier was found. RPBE has no dispersion term, so can put a state that dispersion binds, as it does a large adsorbed molecule, far too high. The methods' agreement is therefore also counted without it. On bare oxides alone, it found a lower one in 4 of 7. "], "members": [{"member": "GaF₃(01-12) at its fivefold site", "note": "F* + Al(CH₃)₃ → CH₃* + AlF(CH₃)₂. Its starting surface may be metastable. The surfaces before and after are each in the lowest form that was found with the ligand on that atom, and not the path's own. In that form, a ligand is mainly bonded to a neighbouring Ga atom. In the search for that form, the learned potential met a form 2.78 eV below the given one, in which a ligand broke up or bonded to another atom than a metal's, and which DFT didn't calculate (DFT met a form 0.31 eV lower in which a ligand was no longer bonded to the reacting atom). r²SCAN+rVV10 chose those forms, and in RPBE the path's own starting surface is lower, and in RPBE the path's own product is lower. Its own record lists a doubt.", "r²SCAN+rVV10": -0.25, "rev-vdW-DF2": -0.5, "RPBE": -0.52, "HSE06-D3(BJ)": -0.36, "ωB97M-V": -0.27}, {"member": "HfF₄(100)", "note": "F* + Al(CH₃)₃ → CH₃* + AlF(CH₃)₂. The forms with several ligands are from one search alone. The surface after is in the lowest form that was found with the ligand on that atom, and not the path's own. With 3 CH₃, a form with a ligand on a neighbouring atom may lie lower. r²SCAN+rVV10 chose that product, and in RPBE the path's own is lower. Its own record lists a doubt. ", "r²SCAN+rVV10": 0.96, "rev-vdW-DF2": 0.96, "RPBE": 1.29, "HSE06-D3(BJ)": 0.94, "ωB97M-V": 0.97}, {"member": "LaF₃(0001)", "note": "F* + Al(CH₃)₃ → CH₃* + AlF(CH₃)₂. Once the gas had left, the ligand moved to another atom. A first search with the ligand held on the reacting atom put it 0.5 eV higher in r²SCAN+rVV10. The forms with several ligands are from one search alone. Its own record lists a doubt.", "r²SCAN+rVV10": 0.86, "HSE06-D3(BJ)": 0.83, "rev-vdW-DF2": 0.83, "RPBE": 1.0, "ωB97M-V": 0.83}, {"member": "ScF₃(100) at its fivefold site", "note": "F* + Al(CH₃)₃ → CH₃* + AlF(CH₃)₂. The surfaces before and after are each in the lowest form that was found with the ligand on that atom, and not the path's own. With 3 CH₃, a form with a ligand on a neighbouring atom may lie lower. Its own record lists a doubt.", "r²SCAN+rVV10": 1.09, "rev-vdW-DF2": 1.18, "RPBE": 1.62, "HSE06-D3(BJ)": 1.22, "ωB97M-V": 1.1}, {"member": "fluorinated bixbyite In₂O₃(111), with 3.4 F per nm²", "note": "F* + Al(CH₃)₃ → CH₃* + AlF(CH₃)₂. The forms with several ligands are from one search alone. Before this step the metal atom has already moved 2.7 Å from its site. Its starting surface may be metastable. Other bonds changed too, so its value isn't this step's."}, {"member": "fluorinated monoclinic HfO₂(-111), with 18.3 F per nm²", "note": "No reliable value was found."}, {"member": "fluorinated α-Al₂O₃(0001), with 10.2 F per nm²", "note": "F* + Al(CH₃)₃ → CH₃* + AlF(CH₃)₂. The forms with several ligands are from one search alone. Its starting surface may be metastable. The surface after is in the lowest form that was found with the ligand on that atom, and not the path's own. Its own record lists a doubt.", "r²SCAN+rVV10": 1.21, "rev-vdW-DF2": 1.07, "RPBE": 1.17, "HSE06-D3(BJ)": 1.12, "ωB97M-V": 1.15}, {"member": "fluorinated α-Al₂O₃(0001), with 15.3 F per nm²", "note": "F* + Al(CH₃)₃ → CH₃* + AlF(CH₃)₂. The surface after is in the lowest form that was found with the ligand on that atom, and not the path's own. Its own record lists a doubt.", "r²SCAN+rVV10": 1.44, "rev-vdW-DF2": 1.35, "RPBE": 1.65, "HSE06-D3(BJ)": 1.29, "ωB97M-V": 1.37}, {"member": "fluorinated β-Ga₂O₃(010), with 11.6 F per nm²", "note": "F* + Al(CH₃)₃ → CH₃* + AlF(CH₃)₂. It's on the prepared surface, which can rebuild to a lower form. Before this step the metal atom has already moved 2.8 Å from its site. Its starting surface may be metastable. The surfaces before and after are each in the lowest form that was found with the ligand on that atom, and not the path's own. In that form the metal atom has moved by 2.3 Å, and the value includes that. In that form, a ligand is mainly bonded to a neighbouring Ga atom. In the search for that form, DFT met a form 1.47 eV lower in which a ligand was no longer bonded to the reacting atom. Its own record lists a doubt.", "r²SCAN+rVV10": -0.08, "rev-vdW-DF2": -0.28, "RPBE": -0.39, "HSE06-D3(BJ)": -0.16, "ωB97M-V": -0.07}, {"member": "α-AlF₃(01-12) at its fivefold site", "note": "No reliable value was found."}, {"member": "α-AlF₃(01-12) at its sixfold site", "note": "F* + Al(CH₃)₃ → CH₃* + AlF(CH₃)₂. The forms with several ligands are from one search alone. The surface after is in the lowest form that was found with the ligand on that atom, and not the path's own. Its own record lists a doubt.", "r²SCAN+rVV10": 0.62, "rev-vdW-DF2": 0.52, "RPBE": 0.61, "HSE06-D3(BJ)": 0.55, "ωB97M-V": 0.65}, {"member": "α-AlF₃(01-12) with one added AlF₃ unit", "note": "F* + Al(CH₃)₃ → CH₃* + AlF(CH₃)₂. The forms with several ligands are from one search alone. The surface after is in the lowest form that was found with the ligand on that atom, and not the path's own. In that form, a ligand is mainly bonded to a neighbouring Al atom. Its own record lists a doubt.", "rev-vdW-DF2": 0.74, "RPBE": 0.78, "HSE06-D3(BJ)": 0.81, "ωB97M-V": 0.83}, {"member": "β-ZrF₄(100)", "note": "No reliable value was found."}, {"member": "β-ZrF₄(100) with one added ZrF₄ unit", "note": "F* + Al(CH₃)₃ → CH₃* + AlF(CH₃)₂. Once the gas had left, the ligand moved to another atom. A first search with the ligand held on the reacting atom put it 0.6 eV higher in r²SCAN+rVV10. The forms with several ligands are from one search alone. Its own record lists a doubt.", "r²SCAN+rVV10": 0.11, "HSE06-D3(BJ)": 0.13, "rev-vdW-DF2": 0.16, "RPBE": 0.42, "ωB97M-V": 0.07}]}]}